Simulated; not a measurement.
{"series": "Ions by the loss of OMe from SiCl(OMe)ₙ, in the gas", "what_changes": "the number of OMe ligands, n", "about": "These values are gathered from the members' own records, and the series may have further members that aren't given here. A pair of members is compared in the methods that have both. The methods disagree on it if two put it in opposite orders, each by more than any stated margin, and it's otherwise too close to tell if one is within that margin. Signs are counted likewise. A percentage is null where the mean size is within the margin. Agreement between methods doesn't show that they're right.", "quantities": [{"quantity": "the threshold at 0 K of dissociative attachment, with the electron on what is lost, in eV", "methods_and_checks": ["A threshold is the least energy that an electron has to bring for the parts at rest, with no barrier or resonance calculated, and a negative one means that the step gives out energy. Single points in PySCF, in a triple-zeta basis with diffuse functions (quadruple zeta for CCSD(T)), on ωB97X-D3(BJ) structures, with a shared spin–orbit shift and, unless the value is vertical, zero-point energy. A member may never have been made. Each ion has the lowest form that any start reached. Other isomers weren't searched for, and may lie lower. Thresholds of attachment aren't checked against measurements."], "members": [{"member": "e⁻ + SiCl(OMe) → SiCl + OCH3⁻", "ωB97M-V": 3.36, "PBE0-D3(BJ)": 3.18, "r²SCAN-D4": 3.16, "B2GP-PLYP-D3(BJ)": 3.3, "CCSD(T)": 3.3}, {"member": "e⁻ + SiCl(OMe)2 → SiCl(OMe) + OCH3⁻", "ωB97M-V": 1.19, "PBE0-D3(BJ)": 1.44, "r²SCAN-D4": 1.55, "B2GP-PLYP-D3(BJ)": 1.41, "CCSD(T)": 1.34}, {"member": "e⁻ + SiCl(OMe)3 → SiCl(OMe)2 + OCH3⁻", "ωB97M-V": 3.8, "PBE0-D3(BJ)": 3.56, "r²SCAN-D4": 3.49, "B2GP-PLYP-D3(BJ)": 3.73, "CCSD(T)": 3.8}], "agreement": {"margin": 0.05, "all methods": {"on_each_member's_sign": {"agree": 3, "disagree": 0}, "on_each_pair's_order": {"agree": 3, "disagree": 0}}, "PBE0-D3(BJ) against ωB97M-V": {"on_each_member's_sign": {"agree": 3, "disagree": 0}, "on_each_pair's_order": {"agree": 3, "disagree": 0}, "mean_difference": -0.0567, "mean_absolute_difference_as_percent_of_the_mean_size": 8.0, "mean_absolute_difference_in_changes_between_members_as_percent_of_their_mean_size": 18.8}, "r²SCAN-D4 against ωB97M-V": {"on_each_member's_sign": {"agree": 3, "disagree": 0}, "on_each_pair's_order": {"agree": 3, "disagree": 0}, "mean_difference": -0.05, "mean_absolute_difference_as_percent_of_the_mean_size": 10.4, "mean_absolute_difference_in_changes_between_members_as_percent_of_their_mean_size": 25.7}, "B2GP-PLYP-D3(BJ) against ωB97M-V": {"on_each_member's_sign": {"agree": 3, "disagree": 0}, "on_each_pair's_order": {"agree": 3, "disagree": 0}, "mean_difference": 0.03, "mean_absolute_difference_as_percent_of_the_mean_size": 4.2, "mean_absolute_difference_in_changes_between_members_as_percent_of_their_mean_size": 11.1}, "CCSD(T) against ωB97M-V": {"on_each_member's_sign": {"agree": 3, "disagree": 0}, "on_each_pair's_order": {"agree": 3, "disagree": 0}, "mean_difference": 0.03, "mean_absolute_difference_as_percent_of_the_mean_size": 2.5, "mean_absolute_difference_in_changes_between_members_as_percent_of_their_mean_size": 8.0}}}, {"quantity": "the threshold at 0 K of dissociative ionisation, in eV", "methods_and_checks": ["A threshold is the least energy that an electron has to bring for the parts at rest, with no barrier or resonance calculated, and a negative one means that the step gives out energy. Single points in PySCF, in a triple-zeta basis with diffuse functions (quadruple zeta for CCSD(T)), on ωB97X-D3(BJ) structures, with a shared spin–orbit shift and, unless the value is vertical, zero-point energy. A member may never have been made. Each ion has the lowest form that any start reached. Other isomers weren't searched for, and may lie lower. The check that follows covers only the members that are marked as within it. On 16 measured thresholds of dissociative ionisation (of halomethanes, three hydrides and three carbonyls), ωB97M-V is off by a mean of 0.25 eV (2.1%), which passes the limit of 3% that was set beforehand, as do its trends."], "members": [{"member": "e⁻ + SiCl(OMe) → SiCl⁺ + OCH3 + 2 e⁻", "ωB97M-V": 11.95, "PBE0-D3(BJ)": 12.0, "r²SCAN-D4": 12.03, "B2GP-PLYP-D3(BJ)": 12.08, "CCSD(T)": 12.14}, {"member": "e⁻ + SiCl(OMe)2 → SiCl(OMe)⁺ + OCH3 + 2 e⁻", "ωB97M-V": 11.81, "PBE0-D3(BJ)": 11.8, "r²SCAN-D4": 11.78, "B2GP-PLYP-D3(BJ)": 11.92, "CCSD(T)": 12.04}, {"member": "e⁻ + SiCl(OMe)3 → SiCl(OMe)2⁺ + OCH3 + 2 e⁻", "ωB97M-V": 11.82, "PBE0-D3(BJ)": 11.7, "r²SCAN-D4": 11.68, "B2GP-PLYP-D3(BJ)": 11.82, "CCSD(T)": 11.97}], "agreement": {"margin": 0.05, "all methods": {"on_each_member's_sign": {"agree": 3, "disagree": 0}, "on_each_pair's_order": {"agree": 2, "disagree": 0, "too_close_to_tell": 1}}, "PBE0-D3(BJ) against ωB97M-V": {"on_each_member's_sign": {"agree": 3, "disagree": 0}, "on_each_pair's_order": {"agree": 2, "disagree": 0, "too_close_to_tell": 1}, "mean_difference": -0.0267, "mean_absolute_difference_as_percent_of_the_mean_size": 0.5, "mean_absolute_difference_in_changes_between_members_as_percent_of_their_mean_size": 121.4}, "r²SCAN-D4 against ωB97M-V": {"on_each_member's_sign": {"agree": 3, "disagree": 0}, "on_each_pair's_order": {"agree": 2, "disagree": 0, "too_close_to_tell": 1}, "mean_difference": -0.03, "mean_absolute_difference_as_percent_of_the_mean_size": 0.7, "mean_absolute_difference_in_changes_between_members_as_percent_of_their_mean_size": 157.1}, "B2GP-PLYP-D3(BJ) against ωB97M-V": {"on_each_member's_sign": {"agree": 3, "disagree": 0}, "on_each_pair's_order": {"agree": 2, "disagree": 0, "too_close_to_tell": 1}, "mean_difference": 0.08, "mean_absolute_difference_as_percent_of_the_mean_size": 0.7, "mean_absolute_difference_in_changes_between_members_as_percent_of_their_mean_size": 92.9}, "CCSD(T) against ωB97M-V": {"on_each_member's_sign": {"agree": 3, "disagree": 0}, "on_each_pair's_order": {"agree": 2, "disagree": 0, "too_close_to_tell": 1}, "mean_difference": 0.19, "mean_absolute_difference_as_percent_of_the_mean_size": 1.6, "mean_absolute_difference_in_changes_between_members_as_percent_of_their_mean_size": 57.1}}}, {"quantity": "the threshold at 0 K of dissociative attachment, with the electron on what remains, in eV", "methods_and_checks": ["A threshold is the least energy that an electron has to bring for the parts at rest, with no barrier or resonance calculated, and a negative one means that the step gives out energy. Single points in PySCF, in a triple-zeta basis with diffuse functions (quadruple zeta for CCSD(T)), on ωB97X-D3(BJ) structures, with a shared spin–orbit shift and, unless the value is vertical, zero-point energy. A member may never have been made. Each ion has the lowest form that any start reached. Other isomers weren't searched for, and may lie lower. Thresholds of attachment aren't checked against measurements."], "members": [{"member": "e⁻ + SiCl(OMe) → SiCl⁻ + OCH3", "ωB97M-V": 3.71, "PBE0-D3(BJ)": 3.26, "r²SCAN-D4": 3.18, "B2GP-PLYP-D3(BJ)": 3.64, "CCSD(T)": 3.61}, {"member": "e⁻ + SiCl(OMe)2 → SiCl(OMe)⁻ + OCH3", "ωB97M-V": 2.33, "PBE0-D3(BJ)": 2.27, "r²SCAN-D4": 2.34, "B2GP-PLYP-D3(BJ)": 2.52, "CCSD(T)": 2.48}, {"member": "e⁻ + SiCl(OMe)3 → SiCl(OMe)2⁻ + OCH3", "ωB97M-V": 3.09, "PBE0-D3(BJ)": 3.02, "r²SCAN-D4": 3.06, "B2GP-PLYP-D3(BJ)": 3.28, "CCSD(T)": 3.29}], "agreement": {"margin": 0.05, "all methods": {"on_each_member's_sign": {"agree": 3, "disagree": 0}, "on_each_pair's_order": {"agree": 3, "disagree": 0}}, "PBE0-D3(BJ) against ωB97M-V": {"on_each_member's_sign": {"agree": 3, "disagree": 0}, "on_each_pair's_order": {"agree": 3, "disagree": 0}, "mean_difference": -0.193, "mean_absolute_difference_as_percent_of_the_mean_size": 6.4, "mean_absolute_difference_in_changes_between_members_as_percent_of_their_mean_size": 28.3}, "r²SCAN-D4 against ωB97M-V": {"on_each_member's_sign": {"agree": 3, "disagree": 0}, "on_each_pair's_order": {"agree": 3, "disagree": 0}, "mean_difference": -0.183, "mean_absolute_difference_as_percent_of_the_mean_size": 6.2, "mean_absolute_difference_in_changes_between_members_as_percent_of_their_mean_size": 39.1}, "B2GP-PLYP-D3(BJ) against ωB97M-V": {"on_each_member's_sign": {"agree": 3, "disagree": 0}, "on_each_pair's_order": {"agree": 3, "disagree": 0}, "mean_difference": 0.103, "mean_absolute_difference_as_percent_of_the_mean_size": 4.9, "mean_absolute_difference_in_changes_between_members_as_percent_of_their_mean_size": 18.8}, "CCSD(T) against ωB97M-V": {"on_each_member's_sign": {"agree": 3, "disagree": 0}, "on_each_pair's_order": {"agree": 3, "disagree": 0}, "mean_difference": 0.0833, "mean_absolute_difference_as_percent_of_the_mean_size": 4.9, "mean_absolute_difference_in_changes_between_members_as_percent_of_their_mean_size": 21.7}}}]}